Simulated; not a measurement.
{"formula": "FeRuP", "space_group": "Pnma", "property": "plasma frequency and Fermi velocity", "method": {"name": "r²SCAN", "program": "The DFT code and BoltzTraP2 26.3.1", "known_error": "In our tests on 28 metals, its plasma frequencies missed the measured ones by 13% in the median and were mostly too high, most of all in the magnets Fe and FeSn, at 1.7 and 2.6 times the measured."}, "notes": ["BoltzTraP2 interpolated the bands from 1540 irreducible k-points. The sums over the Fermi surface are at 300 K, without spin–orbit coupling, averaged over magnetic domains. The plasma frequency is Drude's, unscreened. All electrons are taken to have one mean free path λ, which isn't calculated. Correlations that make electrons heavier are left out.", "These are the figures of the magnetic order that is given, and can change much with that order.", "The remaining notes are on the crystal's structure and ground state.", "r²SCAN puts the magnetic metals Cr, Fe and Co too low in energy beside many of their compounds, so one that has been made can seem unstable, most of all where that element is among its competing phases.", "r²SCAN can give a metal moments that are too large, or that the real one lacks, and can choose the wrong order."], "caution": "The crystal's structure or ground state is in some doubt; see the notes after the results.", "structure": {"cell": {"a": 5.712, "b": 3.748, "c": 6.612}, "sites": [["Fe", "4c", 0.1401, 0.25, 0.0683], ["Ru", "4c", 0.0173, 0.25, 0.6676], ["P", "4c", 0.2577, 0.25, 0.3846]], "relaxed_in": "r²SCAN", "starting_structure": "a calculated one from the Open Quantum Materials Database"}, "values": {"plasma_frequency_eV": 1.59, "rms_fermi_velocity_1e5_m_per_s": 1.52, "resistivity_times_mean_free_path_1e-16_ohm_m2": 32.0, "lowest_plasma_frequency_eV": 1.48, "highest_plasma_frequency_eV": 1.67, "resistivity_times_mean_free_path_along_best_axis_1e-16_ohm_m2": 29.7, "resistivity_times_mean_free_path_along_worst_axis_1e-16_ohm_m2": 34.9}, "ground_state": {"method": "r²SCAN", "program": "dft", "energy_above_hull_meV_per_atom": 33, "magnetic_order": "antiferromagnetic"}, "notes_on_the_results": {"notes": ["The plasma frequency is 1.67 eV along b, 1.61 along c and 1.48 along a, with a root mean square of 1.59. On their own k-mesh, these sums have 0.49 states per eV and atom at the Fermi level.", "The resistivity times λ is 29.7 × 10⁻¹⁶ Ω m² along b, 32.0 along c and 34.9 along a, with a harmonic mean of 32.0.", "The remaining notes are on the crystal's structure and ground state.", "In its magnetic order, a distortion strains the crystal by up to 0.7% and shifts atoms by up to 0.01 Å, which is averaged out in the structure that is given."]}, "run_times": {"this_property": ["r²SCAN single point with band energies, 12 runs (24 atoms, 360 k-points, spin-polarised): from 51 s (bands at 86 k-points) to 2.6 min (bands at 308 k-points) on 16 vCPUs (AMD EPYC), summing to 22 min.", "BoltzTraP2, band interpolation and Boltzmann transport, 4 runs (24 atoms, 22 bands): from 4 s (86 irreducible k-points) to 16 s (1,540 irreducible k-points) on 4 vCPUs (AMD EPYC), summing to 34 s.", "Together these used 5.8 vCPU-hours."]}}